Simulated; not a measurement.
{"subject": "Diffusion of V along the coincidence interface of Ir(111) with O-terminated α-quartz SiO2(0001)", "series": ["Solutes and the host's own atoms diffusing along the coincidence interface of Ir(111) with O-terminated α-quartz SiO2(0001), in which the moving element changes", "Diffusion of V along interfaces of Ir (fcc), in which the liner or cap changes"], "method": "Plane-wave PAW r²SCAN, at a cutoff of 570 eV, with no spin–orbit coupling, zero-point energy, tunnelling or entropy. The periodic cell has 146 sites and one defect, 9.8 Å from its images. Its size is fixed, as are the atoms at its second interface, 12.7 Å away through the Ir and 11.2 Å on the other side. The perfect crystal's cell has 108 sites, and meshes that are about as dense. A learned potential proposed the defect's forms and the hops between them, some of several atoms at once, from 4.5 Å into the Ir, where heights are negative, to 1.0 Å beyond the interface. The guest wasn't tried on the sites of the SiO2 or inside that, where it may lie lower. An optimiser of ours then relaxed on r²SCAN's forces the forms that might be lowest, and the forms and saddles of the lowest routes, aiming at 0.03 eV/Å, on 6 k-points and with a Gaussian smearing of 0.25 eV. It passed by those of the host's hops that the potential, corrected by the case's DFT results, put about 0.3 eV or more under their route's top. For some lesser hop it found only a path that stays under the route's top, and no saddle. Hops in which atoms pass from site to site in a ring round the cell were left out. Each relaxed hop was traced from end to end, in steps that move no atom by more than about 1 Å, so a short one may have no points but its ends and its top. No frequencies were calculated. Each energy is a single point on 31 k-points, with a search for lower electronic states, extrapolated from a smearing of 0.15 eV. There the program solves a few k-points and interpolates to the rest, and the search's trials take a coarser mesh. The other methods are such single points on r²SCAN's deciding structures, on 31 k-points, scaled to their own volume of Ir: PBEsol (510 eV, lengths × 0.9959) and RPBE (510 eV, lengths × 1.011). Lengths, charges and moments are r²SCAN's. A route is a chain of hops that carries V on without end, at least partly along the named direction, and its migration barrier is its highest point over that defect's lowest form. A guest and its vacancy or extra atom travel together, within about half the cell's width, so routes on which they part are left out. Each activation energy counts from the lowest state in its own cell, so where the interface binds the mover it can have a higher one than the crystal and still carry more. An activation energy adds the cost of forming that defect from the lowest state of V in the same cell, with the host's atoms taken from or given to the perfect crystal.", "known_errors": "In random cases without a gap, a second search, twice as hard and on another potential, changed the easiest direction's value by 0.03 eV on average (2% of the mean value), and by over 0.1 eV in 4 of 32, and the other direction's by 0.02 eV on average (1% of the mean value), and by over 0.1 eV in 3 of 32. In tests, mostly of metals' grain boundaries, a new search in a cell of about twice the area changed the easiest direction's value by 0.15 eV on average (8% of the mean value), and by over 0.1 eV in 7 of 12, and the other direction's by 0.13 eV on average (6% of the mean value), and by over 0.1 eV in 3 of 11. One ordered boundary or interface at 0 K isn't a real one, which is more disordered and has many routes.", "lab_check": "This sort missed its lab check, of activation energies along wires' interfaces. Differences between liners or caps were off by 0.39 eV, or 128% of their measured size. Real liners and caps are often amorphous, and ours are crystals.", "clean_interface": {"method": "r²SCAN", "surface_cells_of_wire_and_partner": [13, 4], "angle_between_their_shortest_lattice_vectors_deg": 13.9, "wire_strain_percent": 0, "partner_principal_strains_percent": [-0.4, -0.4], "wire_thickness_A": 12.7, "partner_thickness_A": 11.1, "wire_atoms_in_a_full_layer": 13, "wire_atoms_added_at_the_interface": 0, "wires_outer_layers": [{"atoms": 13, "spacing_from_the_partners_first_layer_A": 1.86}], "pairs_across_the_interface": {"Ir-O": {"shortest_A": 1.94, "within_2.48_A": {"pairs_per_nm2": 14.4, "mean_A": 2.1}}, "Ir-Si": {"shortest_A": 3.01, "within_3.02_A": {"pairs_per_nm2": 1.2, "mean_A": 3.01}}}, "work_of_parting_one_layer_within_the_wire_J_m2": 5.17, "partner": "Every layer of it has distorted, by 0.25 to 0.74 Å.", "found_by": "learned potentials' searches over translations and the number of the wire's atoms, with the lowest forms relaxed in r²SCAN. The orientation and termination were chosen, and the interface was kept sharp."}, "doubts": ["Some of these results are doubtful; see the notes after them."], "in_the_perfect_crystal": [{"defect": "V on a site", "searched": {"PET-MAD": {"starts": 5, "forms": 1}, "r²SCAN": {"forms": 1}}, "forms": [{"form": "A", "V": {"neighbours_A": {"Ir": [2.68, 2.68, 2.68, 2.69, 2.69, 2.69, 2.69, 2.69, 2.69, 2.69, 2.69, 2.69]}, "next_atom_beyond_those_A": 3.84, "Voronoi_volume_A3": 13.7, "from_the_nearest_Ir_site_A": 0.0, "Bader_charge_e": 1.4, "moment_muB": 0.0}, "over_the_lowest_form_eV": {"r²SCAN": 0.0}}], "lowest_form_over_the_lowest_state_of_V_here_eV": {"r²SCAN": 0.0, "PBEsol": 0.0, "RPBE": 0.0}}, {"defect": "V in place of Ir, with one Ir vacancy", "searched": {"PET-MAD": {"starts": 20, "forms": 4, "paths": 10}, "r²SCAN": {"forms": 3, "paths": 2}}, "forms": [{"form": "A", "V": {"neighbours_A": {"Ir": [2.66, 2.66, 2.66, 2.66, 2.67, 2.69, 2.69, 2.71, 2.71, 2.71, 2.71, 2.76]}, "next_atom_beyond_those_A": 3.8, "Voronoi_volume_A3": 13.8, "from_the_nearest_Ir_site_A": 0.06, "Bader_charge_e": 1.4, "moment_muB": 0.0}, "emptiest_Ir_site_before_it_was_emptied": {"neighbours_A": {"Ir": [2.72, 2.72, 2.72, 2.72, 2.72, 2.72, 2.72, 2.72, 2.72, 2.72, 2.72, 2.72]}, "next_atom_beyond_those_A": 3.84, "Voronoi_volume_A3": 14.2}, "nearest_atom_to_that_site_now_A": 2.68, "V_to_that_A": 5.38, "over_the_lowest_form_eV": {"r²SCAN": 0.0}}, {"form": "B", "V": {"neighbours_A": {"Ir": [2.65, 2.65, 2.65, 2.65, 2.67, 2.67, 2.71, 2.71, 2.71, 2.71, 2.71]}, "next_atom_beyond_those_A": 3.77, "Voronoi_volume_A3": 14.7, "from_the_nearest_Ir_site_A": 0.04, "Bader_charge_e": 1.39, "moment_muB": 0.0}, "emptiest_Ir_site_before_it_was_emptied": {"neighbours_A": {"Ir": [2.72, 2.72, 2.72, 2.72, 2.72, 2.72, 2.72, 2.72, 2.72, 2.72, 2.72, 2.72]}, "next_atom_beyond_those_A": 3.84, "Voronoi_volume_A3": 14.2}, "nearest_atom_to_that_site_now_A": 2.66, "V_to_that_A": 2.67, "over_the_lowest_form_eV": {"r²SCAN": 0.31}}], "lowest_form_over_the_lowest_state_of_V_here_eV": {"r²SCAN": 1.62, "PBEsol": 1.86, "RPBE": 1.53}, "main_hops": [{"hop": 1, "between_forms": ["B", "B"], "atoms_that_move_A": [["V", 2.63]], "V_at_the_top": {"neighbours_A": {"Ir": [2.42, 2.42, 2.42, 2.42]}, "next_atom_beyond_those_A": 2.95, "Voronoi_volume_A3": 17.3, "Bader_charge_e": 1.37, "moment_muB": 1.08}, "top_over_its_two_ends_eV": {"r²SCAN": [1.92, 1.92]}, "top_over_the_lowest_form_eV": {"r²SCAN": 2.23}}, {"hop": 2, "between_forms": ["B", "B"], "atoms_that_move_A": [["Ir", 2.61]], "Ir_at_the_top": {"neighbours_A": {"V": [2.33], "Ir": [2.49, 2.5, 2.62, 2.75, 2.75]}, "next_atom_beyond_those_A": 3.11, "Voronoi_volume_A3": 17.6, "Bader_charge_e": -0.11, "moment_muB": -0.0}, "top_over_its_two_ends_eV": {"r²SCAN": [2.42, 2.42]}, "top_over_the_lowest_form_eV": {"r²SCAN": 2.74}}], "lowest_route_in_any_direction": {"hops_in_a_repeat": 4, "repeat_A": 2.72, "highest_hop": 2, "migration_barrier_eV": {"r²SCAN": 2.74, "PBEsol": 2.86, "RPBE": 2.57}}}, {"defect": "V as an interstitial, or on a site beside an interstitial Ir atom", "not_calculated": "The learned potential put this defect's forms, and any routes that it found, over 1 eV above another's."}], "at_the_interface": [{"defect": "V on a site", "searched": {"PET-MAD": {"starts": 42, "forms": 26}, "r²SCAN": {"forms": 1}}, "forms": [{"form": "A", "V": {"height_A": -0.5, "neighbours_A": {"O": [1.94, 1.97]}, "next_atom_beyond_those_A": 2.61, "Voronoi_volume_A3": 13.0, "from_the_nearest_Ir_site_A": 0.17, "Bader_charge_e": 1.6, "moment_muB": 0.85}, "over_the_lowest_form_eV": {"r²SCAN": 0.0}}]}, {"defect": "V in place of Ir, with one Ir vacancy", "searched": {"PET-MAD": {"starts": 292, "forms": 347, "paths": 369}, "r²SCAN": {"forms": 43, "paths": 6, "further_tops_looked_at": 9}}, "forms": [{"form": "A", "V": {"height_A": 0.18, "neighbours_A": {"O": [1.96, 2.02, 2.08, 2.09]}, "next_atom_beyond_those_A": 2.74, "Voronoi_volume_A3": 12.9, "from_the_nearest_Ir_site_A": 1.21, "Bader_charge_e": 1.71, "moment_muB": 1.75}, "emptiest_Ir_site_before_it_was_emptied": {"height_A": -1.0, "neighbours_A": {"O": [2.06]}, "next_atom_beyond_those_A": 2.62, "Voronoi_volume_A3": 13.9}, "nearest_atom_to_that_site_now_A": 1.99, "V_to_that_A": 2.88, "over_the_lowest_form_eV": {"r²SCAN": 0.0}}, {"form": "B", "V": {"height_A": 0.21, "neighbours_A": {"O": [2.03, 2.09, 2.1, 2.11]}, "next_atom_beyond_those_A": 2.67, "Voronoi_volume_A3": 13.2, "from_the_nearest_Ir_site_A": 1.21, "Bader_charge_e": 1.69, "moment_muB": 1.85}, "emptiest_Ir_site_before_it_was_emptied": {"height_A": -0.98, "neighbours_A": {"O": [2.3, 2.79], "Ir": [2.63, 2.64, 2.66, 2.68, 2.72, 2.72, 2.72, 2.74, 2.76]}, "next_atom_beyond_those_A": 3.38, "Voronoi_volume_A3": 14.3}, "nearest_atom_to_that_site_now_A": 2.33, "V_to_that_A": 2.96, "host_atoms_well_off_their_sites": 1, "over_the_lowest_form_eV": {"r²SCAN": 0.1}}, {"form": "C", "V": {"height_A": -0.38, "neighbours_A": {"O": [1.79, 1.95]}, "next_atom_beyond_those_A": 2.65, "Voronoi_volume_A3": 13.8, "from_the_nearest_Ir_site_A": 0.29, "Bader_charge_e": 1.66, "moment_muB": 0.53}, "emptiest_Ir_site_before_it_was_emptied": {"height_A": -0.95, "neighbours_A": {"O": [2.15]}, "next_atom_beyond_those_A": 2.64, "Voronoi_volume_A3": 14.3}, "nearest_atom_to_that_site_now_A": 2.52, "V_to_that_A": 2.67, "over_the_lowest_form_eV": {"r²SCAN": 0.44}}, {"form": "D", "V": {"height_A": -0.97, "neighbours_A": {"O": [1.76]}, "next_atom_beyond_those_A": 2.56, "Voronoi_volume_A3": 13.2, "from_the_nearest_Ir_site_A": 0.1, "Bader_charge_e": 1.55, "moment_muB": 0.0}, "emptiest_Ir_site_before_it_was_emptied": {"height_A": -0.97, "neighbours_A": {"O": [2.32, 2.9], "Ir": [2.63, 2.65, 2.65, 2.71, 2.71, 2.72, 2.72, 2.73, 2.8]}, "next_atom_beyond_those_A": 3.37, "Voronoi_volume_A3": 14.7}, "nearest_atom_to_that_site_now_A": 2.5, "V_to_that_A": 2.58, "over_the_lowest_form_eV": {"r²SCAN": 0.96}}, {"form": "E", "V": {"height_A": -1.0, "neighbours_A": {"O": [1.82]}, "next_atom_beyond_those_A": 2.57, "Voronoi_volume_A3": 13.3, "from_the_nearest_Ir_site_A": 0.03, "Bader_charge_e": 1.52, "moment_muB": 0.0}, "emptiest_Ir_site_before_it_was_emptied": {"height_A": -0.95, "neighbours_A": {"O": [2.15]}, "next_atom_beyond_those_A": 2.64, "Voronoi_volume_A3": 14.3}, "nearest_atom_to_that_site_now_A": 2.46, "V_to_that_A": 2.77, "over_the_lowest_form_eV": {"r²SCAN": 1.26}}, {"form": "F", "V": {"height_A": -0.89, "neighbours_A": {"O": [1.79]}, "next_atom_beyond_those_A": 2.55, "Voronoi_volume_A3": 13.8, "from_the_nearest_Ir_site_A": 0.1, "Bader_charge_e": 1.55, "moment_muB": 0.0}, "emptiest_Ir_site_before_it_was_emptied": {"height_A": -0.67, "neighbours_A": {"O": [2.12, 2.17]}, "next_atom_beyond_those_A": 2.66, "Voronoi_volume_A3": 13.6}, "nearest_atom_to_that_site_now_A": 2.24, "V_to_that_A": 2.58, "over_the_lowest_form_eV": {"r²SCAN": 1.56}}], "main_hops": [{"hop": 1, "between_forms": ["C", "F"], "atoms_that_move_A": [["V", 2.58]], "V_at_the_top": {"height_A": -0.6, "neighbours_A": {"O": [1.76]}, "next_atom_beyond_those_A": 2.39, "Voronoi_volume_A3": 17.3, "Bader_charge_e": 1.54, "moment_muB": 1.19}, "top_over_its_two_ends_eV": {"r²SCAN": [1.93, 0.81]}, "top_over_the_lowest_form_eV": {"r²SCAN": 2.37}}, {"hop": 2, "between_forms": ["D", "E"], "atoms_that_move_A": [["Ir", 2.72]], "Ir_at_the_top": {"height_A": -0.53, "neighbours_A": {"O": [2.08, 2.21], "V": [2.39], "Ir": [2.5, 2.63]}, "next_atom_beyond_those_A": 3.16, "Voronoi_volume_A3": 17.5, "Bader_charge_e": 0.33, "moment_muB": -0.0}, "top_over_its_two_ends_eV": {"r²SCAN": [1.67, 1.37]}, "top_over_the_lowest_form_eV": {"r²SCAN": 2.63}}], "lowest_route_along_[-101]": {"highest_hop": 2, "migration_barrier_eV": {"r²SCAN": 2.63, "PBEsol": 2.17}}, "lowest_route_along_[1-21]": {"highest_hop": 2, "migration_barrier_eV": {"r²SCAN": 2.63, "PBEsol": 2.17}}}, {"defect": "V as an interstitial, or on a site beside an interstitial Ir atom", "searched": {"PET-MAD": {"starts": 315, "forms": 120, "paths": 364}, "r²SCAN": {"forms": 13, "paths": 9, "further_tops_looked_at": 17}}, "forms": [{"form": "A", "V": {"height_A": 0.88, "neighbours_A": {"O": [1.79, 1.9, 2.16], "Ir": [2.28, 2.36]}, "next_atom_beyond_those_A": 2.72, "Voronoi_volume_A3": 11.1, "from_the_nearest_Ir_site_A": 2.17, "Bader_charge_e": 1.72, "moment_muB": -0.0}, "host_atoms_well_off_their_sites": 1, "over_the_lowest_form_eV": {"r²SCAN": 0.0}}, {"form": "B", "V": {"height_A": 0.89, "neighbours_A": {"O": [1.77, 1.9]}, "next_atom_beyond_those_A": 2.2, "Voronoi_volume_A3": 11.5, "from_the_nearest_Ir_site_A": 2.19, "Bader_charge_e": 1.72, "moment_muB": -0.0}, "host_atoms_well_off_their_sites": 2, "over_the_lowest_form_eV": {"r²SCAN": 0.03}}, {"form": "C", "V": {"height_A": 1.09, "neighbours_A": {"O": [1.74, 1.8, 1.92]}, "next_atom_beyond_those_A": 2.29, "Voronoi_volume_A3": 10.4, "from_the_nearest_Ir_site_A": 2.44, "Bader_charge_e": 1.88, "moment_muB": 0.0}, "host_atoms_well_off_their_sites": 3, "over_the_lowest_form_eV": {"r²SCAN": 0.08}}, {"form": "D", "V": {"height_A": 1.06, "neighbours_A": {"O": [1.88, 1.98, 2.1, 2.1]}, "next_atom_beyond_those_A": 2.38, "Voronoi_volume_A3": 11.0, "from_the_nearest_Ir_site_A": 2.42, "Bader_charge_e": 1.71, "moment_muB": 1.22}, "host_atoms_well_off_their_sites": 1, "over_the_lowest_form_eV": {"r²SCAN": 0.8}}, {"form": "E", "V": {"height_A": 1.02, "neighbours_A": {"O": [1.73]}, "next_atom_beyond_those_A": 2.08, "Voronoi_volume_A3": 10.5, "from_the_nearest_Ir_site_A": 2.05, "Bader_charge_e": 1.78, "moment_muB": 0.0}, "host_atoms_well_off_their_sites": 2, "over_the_lowest_form_eV": {"r²SCAN": 0.88}}], "lowest_form_over_the_lowest_state_of_V_here_eV": {"r²SCAN": 0.0, "PBEsol": 0.09, "RPBE": 0.08}, "main_hops": [{"hop": 1, "between_forms": ["E", "D"], "atoms_that_move_A": [["V", 1.81], ["O", 1.1], ["O", 0.96], ["O", 0.93]], "V_at_the_top": {"height_A": 1.02, "neighbours_A": {"O": [1.95, 1.95, 1.99]}, "next_atom_beyond_those_A": 2.3, "Voronoi_volume_A3": 10.4, "Bader_charge_e": 1.74, "moment_muB": 1.05}, "top_over_its_two_ends_eV": {"r²SCAN": [0.65, 0.73]}, "top_over_the_lowest_form_eV": {"r²SCAN": 1.53}}], "lowest_route_along_[-101]": {"hops_in_a_repeat": 8, "repeat_A": {"[-101]": 6.8, "[1-21]": 7.06}, "highest_hop": 1}, "lowest_route_along_[1-21]": {"hops_in_a_repeat": 8, "repeat_A": {"[-101]": 6.8, "[1-21]": 7.06}, "highest_hop": 1}}], "result": {"in the perfect crystal": {"carried_in_r²SCAN_by": "V in place of Ir, with one Ir vacancy", "activation_energy_eV": {"r²SCAN": 4.35, "PBEsol": 4.72, "RPBE": 4.1}}, "along [-101]": {"carried_in_r²SCAN_by": "V as an interstitial, or on a site beside an interstitial Ir atom"}, "along [1-21]": {"carried_in_r²SCAN_by": "V as an interstitial, or on a site beside an interstitial Ir atom"}, "easiest_top_over_the_lowest_state_in_the_perfect_crystal_eV": {"r²SCAN": -0.04, "PBEsol": 0.3, "RPBE": 0.39}, "with_the_segregation_energy_counted": {"about": "That difference plus the segregation energy is the change in the activation energy of the flux of V, while it's dilute and in equilibrium with the perfect crystal. A strongly bound one soon fills its sites, and then gains less."}, "log10_rates": {"about": "The common logarithm of (kT/h) exp(−E/kT), per second, with that activation energy as E. The prefactor is assumed, and entropies and correlation are left out, so it may be off by a few powers of ten.", "at_100_C": {"perfect crystal": {"r²SCAN": -45.9, "PBEsol": -50.9, "RPBE": -42.5, "spread": 8.4}}, "at_400_C": {"perfect crystal": {"r²SCAN": -19.4, "PBEsol": -22.2, "RPBE": -17.5, "spread": 4.7}}}}, "structures": {"of": "V as an interstitial, or on a site beside an interstitial Ir atom, at the interface, relaxed in r²SCAN", "cell_A": [[9.5154, 2.3545, 0.0], [-6.7967, 7.0634, 0.0], [0.8996, 0.0481, 23.8872]], "interface_at_z_A": 11.94, "symbols": "Si Si Si Si O O O O O O O O Ir Ir Ir Ir Ir Ir Ir Ir Ir Ir Ir Ir Ir O O O O O O O O Si Si Si Si O O O O O O O O Si Si Si Si O O O O O O O O Si Si Si Si O O O O O O O O Si Si Si Si O O O O O O O O Ir Ir Ir Ir Ir Ir Ir Ir Ir Ir Ir Ir Ir Ir Ir Ir Ir Ir Ir Ir Ir Ir Ir Ir Ir Ir Ir Ir Ir Ir Ir Ir Ir Ir Ir Ir Ir Ir Ir Ir Ir Ir Ir Ir Ir Ir Ir Ir Ir Ir Ir Ir Ir Ir Ir Ir Ir Ir Ir Ir Ir Ir Ir Ir Ir V", "lowest_form_A": [[6.92, 3.02, 21.11], [3.66, 5.94, 20.97], [1.98, 1.24, 21.06], [-1.11, 5.53, 21.12], [6.95, 1.86, 22.28], [3.87, 4.54, 21.79], [-5.1, 6.9, 21.82], [-1.07, 4.18, 21.99], [-1.36, 6.79, 22.16], [1.69, 2.42, 22.22], [2.85, 6.95, 21.95], [6.92, 4.42, 21.89], [-5.23, 6.78, 23.82], [-0.68, 2.0, 0.01], [-2.09, 4.31, 0.05], [-2.53, 6.75, 23.87], [1.99, 2.03, 0.01], [0.62, 4.4, 0.06], [-0.79, 6.67, 0.04], [4.71, 2.02, 0.02], [4.2, 4.46, 23.78], [2.86, 6.81, 23.87], [7.37, 2.01, 0.01], [6.94, 4.45, 23.86], [4.71, 6.74, 0.04], [-2.17, 7.55, 13.06], [1.84, 5.1, 12.97], [0.39, 0.14, 12.63], [6.36, 5.22, 13.63], [0.66, 7.48, 13.03], [3.72, 2.99, 13.14], [5.55, 7.7, 12.91], [-0.38, 2.67, 12.84], [0.92, 6.1, 13.84], [4.44, 1.75, 13.99], [5.7, 6.66, 14.11], [-0.01, 1.34, 13.7], [5.77, 2.68, 14.39], [1.71, 6.42, 15.23], [1.31, 1.68, 14.54], [-2.93, 5.0, 15.25], [-0.46, 5.35, 14.29], [3.74, 1.41, 15.38], [4.27, 6.17, 14.68], [8.35, 3.14, 14.69], [6.97, 2.92, 15.5], [3.14, 6.0, 15.82], [2.18, 1.25, 15.81], [-1.36, 5.16, 15.61], [6.93, 1.63, 16.43], [3.1, 4.47, 16.35], [-4.94, 6.8, 16.21], [-1.03, 3.79, 16.42], [-1.2, 6.41, 16.59], [1.86, 2.24, 17.04], [3.49, 6.96, 17.06], [6.67, 4.22, 16.41], [-0.52, 7.6, 17.43], [2.45, 3.64, 17.58], [3.97, 8.42, 17.51], [7.48, 5.28, 17.35], [-1.71, 8.21, 18.34], [1.23, 4.47, 18.24], [2.72, 9.28, 18.04], [6.39, 6.15, 18.15], [0.71, 7.06, 18.32], [3.6, 3.31, 18.66], [-4.44, 5.98, 18.68], [-1.12, 2.18, 18.43], [1.25, 5.8, 19.16], [4.43, 2.15, 19.42], [-3.54, 4.81, 19.35], [9.18, 3.34, 19.14], [5.64, 2.88, 20.18], [2.79, 5.95, 19.61], [0.99, 1.56, 19.83], [-2.22, 5.5, 19.96], [0.34, 5.68, 20.47], [3.48, 1.38, 20.48], [5.14, 6.44, 20.52], [8.24, 2.69, 20.26], [-4.82, 5.97, 2.13], [0.62, 1.24, 2.19], [-0.74, 3.59, 2.2], [-2.12, 5.93, 2.2], [3.33, 1.25, 2.13], [1.99, 3.6, 2.18], [0.61, 5.97, 2.12], [-0.75, 8.31, 2.22], [4.68, 3.61, 2.11], [3.32, 5.96, 2.15], [1.98, 8.32, 2.11], [7.42, 3.61, 2.12], [6.03, 5.94, 2.17], [-3.48, 5.17, 4.38], [-4.84, 7.51, 4.37], [0.61, 2.8, 4.4], [-0.76, 5.16, 4.38], [-2.12, 7.52, 4.4], [3.32, 2.8, 4.36], [1.97, 5.16, 4.37], [0.6, 7.51, 4.37], [6.04, 2.8, 4.38], [4.67, 5.16, 4.38], [3.32, 7.51, 4.38], [8.76, 2.81, 4.36], [-2.12, 2.8, 4.36], [-2.13, 4.38, 6.6], [-3.48, 6.73, 6.62], [1.96, 2.02, 6.62], [0.59, 4.38, 6.61], [-0.77, 6.73, 6.58], [4.66, 2.03, 6.6], [3.32, 4.38, 6.6], [1.93, 6.74, 6.58], [7.38, 2.03, 6.6], [6.02, 4.38, 6.58], [4.67, 6.74, 6.6], [-6.2, 6.73, 6.58], [-0.76, 2.03, 6.6], [-0.78, 3.6, 8.78], [-2.15, 5.96, 8.84], [3.29, 1.23, 8.88], [1.94, 3.59, 8.87], [0.57, 5.96, 8.82], [-0.8, 8.28, 8.84], [4.65, 3.58, 8.78], [3.24, 5.94, 8.78], [1.9, 8.29, 8.78], [7.38, 3.59, 8.8], [6.02, 5.95, 8.81], [-4.87, 5.94, 8.78], [0.58, 1.25, 8.77], [0.52, 2.83, 10.98], [-0.83, 5.16, 10.94], [-2.14, 7.53, 11.05], [3.28, 2.8, 11.03], [1.92, 5.16, 11.0], [0.56, 7.53, 11.04], [6.09, 2.82, 11.01], [4.62, 5.22, 10.96], [3.28, 7.47, 10.9], [8.74, 2.78, 10.91], [-2.13, 2.84, 10.97], [-3.54, 5.17, 10.99], [1.87, 0.48, 10.98], [5.25, 4.07, 12.82]], "top_of_the_easiest_route_A": [[6.92, 3.02, 21.11], [3.66, 5.94, 20.97], [1.98, 1.24, 21.06], [-1.11, 5.53, 21.12], [6.95, 1.86, 22.28], [3.87, 4.54, 21.79], [-5.1, 6.9, 21.82], [-1.07, 4.18, 21.99], [-1.36, 6.79, 22.16], [1.69, 2.42, 22.22], [2.85, 6.95, 21.95], [6.92, 4.42, 21.89], [-5.23, 6.78, 23.82], [-0.68, 2.0, 0.01], [-2.09, 4.31, 0.05], [-2.53, 6.75, 23.87], [1.99, 2.03, 0.01], [0.62, 4.4, 0.06], [-0.79, 6.67, 0.04], [4.71, 2.02, 0.02], [4.2, 4.46, 23.78], [2.86, 6.81, 23.87], [7.37, 2.01, 0.01], [6.94, 4.45, 23.86], [4.71, 6.74, 0.04], [-2.08, 7.45, 13.04], [1.78, 5.04, 13.0], [0.42, 0.27, 12.66], [6.88, 5.63, 13.69], [0.66, 7.46, 13.06], [3.4, 2.7, 12.99], [5.82, 7.72, 13.06], [-0.24, 2.85, 12.87], [0.95, 6.1, 13.86], [4.4, 1.77, 13.86], [5.73, 6.59, 14.29], [-0.03, 1.46, 13.72], [5.71, 2.67, 14.26], [1.72, 6.36, 15.25], [1.19, 1.8, 14.69], [-3.01, 5.08, 15.46], [-0.53, 5.38, 14.41], [3.7, 1.36, 15.27], [4.29, 6.03, 14.63], [8.27, 3.21, 14.59], [6.86, 2.96, 15.35], [3.17, 5.9, 15.81], [2.19, 1.27, 15.81], [-1.43, 5.19, 15.82], [6.92, 1.7, 16.38], [3.12, 4.39, 16.34], [-5.0, 6.81, 16.17], [-1.06, 3.8, 16.51], [-1.16, 6.47, 16.69], [1.96, 2.17, 17.13], [3.59, 6.88, 17.0], [6.58, 4.27, 16.29], [-0.48, 7.72, 17.44], [2.46, 3.63, 17.62], [4.03, 8.35, 17.47], [7.45, 5.16, 17.34], [-1.69, 8.32, 18.33], [1.24, 4.52, 18.2], [2.79, 9.09, 18.14], [6.42, 5.98, 18.26], [0.73, 7.13, 18.33], [3.58, 3.38, 18.74], [-4.31, 5.91, 18.57], [-1.1, 1.96, 18.27], [1.25, 5.85, 19.15], [4.42, 2.2, 19.44], [-3.51, 4.75, 19.35], [9.2, 3.23, 19.13], [5.62, 2.9, 20.21], [2.79, 5.97, 19.61], [0.97, 1.53, 19.83], [-2.2, 5.47, 19.95], [0.34, 5.7, 20.45], [3.48, 1.37, 20.46], [5.14, 6.47, 20.54], [8.23, 2.66, 20.26], [-4.83, 5.97, 2.13], [0.62, 1.23, 2.19], [-0.75, 3.58, 2.2], [-2.12, 5.92, 2.2], [3.32, 1.25, 2.13], [1.99, 3.6, 2.18], [0.61, 5.97, 2.13], [-0.76, 8.3, 2.22], [4.67, 3.61, 2.11], [3.32, 5.96, 2.14], [1.98, 8.32, 2.11], [7.41, 3.6, 2.11], [6.03, 5.94, 2.17], [-3.49, 5.17, 4.38], [-4.85, 7.5, 4.37], [0.61, 2.8, 4.39], [-0.77, 5.15, 4.38], [-2.12, 7.51, 4.4], [3.31, 2.79, 4.36], [1.96, 5.16, 4.37], [0.59, 7.5, 4.36], [6.03, 2.79, 4.38], [4.66, 5.15, 4.37], [3.31, 7.5, 4.38], [8.75, 2.8, 4.36], [-2.13, 2.8, 4.35], [-2.15, 4.36, 6.6], [-3.5, 6.73, 6.61], [1.95, 2.02, 6.61], [0.59, 4.37, 6.6], [-0.78, 6.73, 6.6], [4.66, 2.02, 6.6], [3.31, 4.37, 6.6], [1.96, 6.73, 6.57], [7.37, 2.02, 6.6], [6.01, 4.37, 6.57], [4.67, 6.72, 6.6], [-6.22, 6.72, 6.57], [-0.78, 2.0, 6.59], [-0.78, 3.59, 8.75], [-2.16, 5.95, 8.8], [3.27, 1.21, 8.88], [1.92, 3.58, 8.86], [0.58, 5.95, 8.78], [-0.8, 8.27, 8.85], [4.62, 3.56, 8.8], [3.26, 5.92, 8.81], [1.9, 8.28, 8.78], [7.37, 3.58, 8.8], [6.01, 5.95, 8.8], [-4.89, 5.94, 8.78], [0.57, 1.24, 8.77], [0.49, 2.82, 10.96], [-0.8, 5.15, 10.91], [-2.15, 7.52, 11.02], [3.31, 2.79, 11.03], [1.91, 5.14, 11.02], [0.57, 7.5, 11.04], [6.02, 2.83, 10.94], [4.63, 5.14, 10.94], [3.27, 7.46, 10.91], [8.71, 2.79, 10.94], [-2.22, 2.79, 10.97], [-3.61, 5.13, 11.0], [1.84, 0.46, 10.98], [-1.81, 4.88, 12.96]]}, "notes_on_the_results": {"doubts": ["For V in place of Ir, with one Ir vacancy, at the interface: at its highest point in either direction the two sides have sheared by 0.4 Å, which one defect couldn't do to a wide interface, so that barrier may depend on the cell's width.", "For V as an interstitial, or on a site beside an interstitial Ir atom, at the interface: in this narrow cell it can travel through its periodic image, by a closed row of displaced atoms or by leaving a part of itself behind, which is no lone defect's route. Such forms, and the hops whose proposed paths do so, were set aside. ", "For V as an interstitial, or on a site beside an interstitial Ir atom, at the interface: the host can rebuild around it into a structure that is 0.44 eV lower in r²SCAN, at the relaxations' settings. That was set aside, so its forms here are only metastable, and a route through rebuilt ones might have a lower top."]}, "run_times": ["search for forms and paths on the learned potential PET-MAD, 33 runs (107 to 147 atoms): 2 to 3,403 s each on 8 vCPUs (AMD EPYC, AMD EPYC 9755, Intel Xeon).", "search for forms and paths on the learned potential PET-MAD, 4 runs (145 to 147 atoms): 51 to 11,895 s each on 16 vCPUs (AMD EPYC, AMD EPYC 9755).", "force constants on the learned potential PET-MAD, from which DFT's optimiser starts, 43 runs (145 to 147 atoms): 45 to 227 s each on 8 vCPUs (AMD EPYC, AMD EPYC 9755, Intel Xeon).", "r²SCAN relaxations of forms, paths and saddles in the DFT code, 53 runs (145 to 147 atoms): 17 to 1,674 s each on one H100.", "r²SCAN single point, with a search for lower electronic states, in the DFT code, 20 runs (107 to 147 atoms): 31 to 58 s each on one H100.", "PBEsol stresses of the perfect crystal, for its lattice, in the DFT code (1 atoms): 5 s on 16 vCPUs (AMD EPYC).", "PBEsol single point, with a search for lower electronic states, in the DFT code, 9 runs (107 to 147 atoms): 21 to 34 s each on one H100.", "RPBE stresses of the perfect crystal, for its lattice, in the DFT code (1 atoms): 5 s on 16 vCPUs (AMD EPYC).", "RPBE single point, with a search for lower electronic states, in the DFT code, 9 runs (107 to 147 atoms): 24 to 51 s each on one H100.", "r²SCAN single point, with a search for lower electronic states, in the DFT code, 2 runs (108 to 146 atoms): 48 to 49 s each on one H200.", "PBEsol single point, with a search for lower electronic states, in the DFT code, 2 runs (108 to 146 atoms): 22 s each on one H200.", "RPBE single point, with a search for lower electronic states, in the DFT code, 2 runs (108 to 146 atoms): 22 to 29 s each on one H200.", "r²SCAN relaxations of forms, paths and saddles in the DFT code, 6 runs (107 to 108 atoms): 534 to 1,975 s each on 16 vCPUs (AMD EPYC 9755, Intel Xeon 6975P-C)."]}